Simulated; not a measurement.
{"formula": "YInTe2", "space_group": "R3m", "property": "band gap", "method": {"name": "HSE06, without phonons or spin–orbit coupling, but for the values that name the coupling", "program": "dft", "known_error": "In our tests on 27 semiconductors to which it gave under 1 eV, HSE06 missed the measured gap by 0.2 eV on average."}, "notes": ["The change that spin–orbit coupling makes to the gap is from HSE06 made self-consistent with it.", "In our tests on 16 gaps under 4 eV, HSE06 with the coupling was 0.2 eV narrower than measured on average, and it can be 1 eV narrower in an ionic crystal.", "Coordinates of k are in the reciprocal axes of the conventional cell."], "structure": {"cell": {"a": 4.347, "c": 24.702}, "sites": [["Y", "3a", 0, 0, 0], ["In", "3a", 0, 0, 0.1684], ["Te", "3a", 0, 0, 0.4059], ["Te", "3a", 0, 0, 0.5943]], "relaxed_in": "r²SCAN+rVV10", "starting_structure": "a calculated one from the Alexandria database"}, "values": {"band_gap_eV": 0.32, "gap_type": "indirect", "valence_top_at": "zone-boundary point k = (0, 0, 1.5)", "conduction_bottom_at": "zone-boundary point k = (0, 0.5, 1)", "least_direct_gap_eV": 1.69, "least_direct_gap_at": "zone-boundary point k = (0, 0, 1.5)", "band_gap_with_spin_orbit_eV": 0.22, "least_direct_gap_with_spin_orbit_eV": 1.58}, "ground_state": {"method": "r²SCAN+rVV10", "program": "dft", "energy_above_hull_meV_per_atom": 43, "band_gap_eV": 0.09, "band_gap_with_spin_orbit_eV": 0.0, "magnetic_order": "none"}, "notes_on_the_results": {"notes": ["The remaining notes are on the crystal's structure and ground state.", "Another structure of this formula, one built by analogy with a form of TlYTe₂, in space group R-3m, lies 24 meV per atom below the crystal."]}, "run_times": {"this_property": ["HSE06 single point with band energies (4 atoms, 108 k-points, bands at 4 k-points): 23 s on 16 vCPUs (AMD EPYC).", "HSE06 single point (4 atoms, 32 k-points): 7 s on 16 vCPUs (AMD EPYC).", "HSE06+SOC single point (4 atoms, 32 k-points): 25 s on 16 vCPUs (AMD EPYC).", "Together these used 15 vCPU-minutes."]}}